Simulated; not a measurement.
{"material": "C2/m CuAl(001) on P4/mmm CuAu(001)", "family": "joints between two conductors", "design": {"substrate": "CuAu", "film": "CuAl", "fit": 1}, "method": "One abrupt interface between two stoichiometric slabs in vacuum, at 0 K, with the film strained to the substrate. Indices are on the axes of each space group's standard setting. Each crystal was relaxed beforehand in r²SCAN+rVV10 in VASP. The learned potential PET-MAD ranked its faces and endings, and with D3 chose the arrangement, and but for magnetic metals and some other magnets set the film's thinning and inner displacements and each slab's far face, which DFT holds as they are. r²SCAN+rVV10 in our DFT code (PAW, 480 eV, dipole correction) relaxed up to 6 Å on each side of the interface, and the same atoms of each slab alone, for up to three pairs of endings. The values are those of the pair with the highest work of separation less the cost of its two cuts, which is the potential's less what the bare slabs gain in DFT.", "check_against_measurements": {"summary": "The works were compared with published values for 30 pairs. The 6 pairs of solid elements, whose values rest on estimated surface energies, were 0.27 J/m² off (root mean square), but the 24 of a metal on a carbide, nitride or boride, mostly measured as liquid drops and then raised by 28% (the median by which the solid metals' calculated surface energies exceed their liquids' measured surface tensions), were 1.3 J/m² too high on average, and their differences hardly beat predicting none (1.15 against 1.26 J/m²). The work functions of 41 faces, nearly all of elements, were 0.31 eV off, and 0.11 eV too low on average. Works between other compounds, and the distance, are unchecked. About a fifth of the library was added after this comparison: most of its magnets, ordered alloys and semimetals, every crystal of over 24 atoms, and those with Pr, Nd or a noble gas.", "properties": {"work of separation": {"bar": "missed, with an error in a change of 1.18 J/m², against a bar of 0.45 and 1.44 for predicting no change", "least_change_taken_as_resolved": "1.45 J/m²"}, "contact potential": {"bar": "missed, with an error in a change of 0.41 eV, against a bar of 0.30 and 0.82 for predicting no change", "least_change_taken_as_resolved": "0.45 eV"}}}, "warnings": ["Nothing tests how far the two crystals would react in time, or whether this interface could be grown. Other faces, endings or oxygen contents can give very different values."], "caution": "Some of these results are doubtful; see the notes after them.", "substrate": {"formula": "CuAu", "space_group": "P4/mmm", "face": "(001)", "cells_in_the_ending": 1, "outer_planes_before_relaxing": "Cu, Au at 1.7 Å", "on_the_relaxed_bare_face": "each element's outermost atom lies at a depth of 0.0 Å for Cu and 1.6 Å for Au", "bare_work_function_eV": 4.39}, "film": {"formula": "CuAl", "space_group": "C2/m", "face": "(001)", "cells_in_the_ending": 1, "outer_planes_before_relaxing": "CuAl₂, Cu₂ at 1.3 Å, Al₂ at 2.7 Å", "on_the_relaxed_bare_face": "each element's outermost atom lies at a depth of 0.0 Å for Al and 0.0 Å for Cu", "note": "The lattice lengths are the unstrained crystal's, and the bare levels the strained film's.", "bare_work_function_eV": 4.05}, "fit": "1 cell of CuAl(001) on 3 of CuAu(001), with [010] along [110], in 25.2 Å² and 54 atoms; the film is strained by +3.0% and +0.9% in the plane and −1.4% along its normal", "values": {"work_of_separation_J_per_m2": 3.76, "shortest_distance_across_A": 2.37, "contact_potential_eV": -0.34}, "standard_errors": {"work_of_separation_J_per_m2": 0.03, "contact_potential_eV": 0.21, "shortest_distance_across_A": 0.02}, "definitions": {"work_of_separation_J_per_m2": "The energy to part the interface into two relaxed slabs, with the film still strained.", "shortest_distance_across_A": "The shortest distance between an atom of the substrate and one of the film.", "contact_potential_eV": "The film's work function less the substrate's, on the bare faces that join.", "standard_errors": "Rough allowances for tied endings, a field in a slab, charge in r²SCAN's bands or a semimetal's gap on the k-mesh. They aren't statistical, and leave out the method's own error."}, "search": ["the learned potential PET-MAD, with D3's dispersion, relaxed 48 placings of 6 pairs of endings, and has a work of separation of 4.11 J/m² for this one", "CuAu ends, before relaxing and in one cell of its face, in Cu, Au at 1.7 Å", "CuAl ends, before relaxing and in one cell of its face, in CuAl₂, Cu₂ at 1.3 Å, Al₂ at 2.7 Å"], "other_endings": ["in the same DFT with CuAl ending in Cu₂, Al₂ at 1.4 Å, Al at 1.7 Å, Cu₂ at 3.0 Å, which ranks 0.04 J/m² behind: contact potential +0.08 eV and work of separation 3.71 J/m², with a bare work function of 4.47 eV for CuAl and Cu–Cu nearest across (its joined cell's furthest atom, of Cu, moved 0.36 Å)", "in the same DFT with CuAl ending in Cu₂, CuAl₂ at 1.3 Å, Cu₂ at 2.7 Å, which ranks 0.29 J/m² behind: contact potential +0.44 eV and work of separation 3.61 J/m², with a bare work function of 4.83 eV for CuAl and Cu–Cu nearest across (its joined cell's furthest atom, of Cu, moved 0.25 Å)", "another pair of endings ties with the first, in this ranking or in the potential's alone, so its values could have come first"], "bonding": "shortest distance across 2.37 Å (Al–Cu, the film's atom first); contacts within 1.17 times their covalent radii and 0.7 Å of both atoms' shortest: Al–Cu 31.8 per nm² at 2.37–2.70 Å, Cu–Cu 23.8 per nm² at 2.52–2.73 Å", "structure": {"cell_A": [[2.898, 2.898, 0.0], [-5.796, 2.898, 0.0], [0.0, 0.0, 43.2]], "symbols": "Au Cu Au Cu Au Cu Au Cu Au Cu Au Cu Au Cu Au Cu Au Cu Au Cu Au Cu Au Cu Cu Cu Al Al Al Cu Cu Al Cu Al Cu Cu Al Al Al Cu Cu Al Cu Al Cu Cu Al Al Al Cu Cu Al Cu Al", "substrate_atoms": 24, "positions_from_the_learned_potential_A": [[-1.45, 4.34, 7.41], [-2.9, 2.9, 9.05], [-1.45, 4.35, 10.77], [-2.9, 2.9, 12.48], [-1.45, 4.35, 14.19], [-2.9, 2.9, 15.89], [-1.43, 4.33, 17.6], [-2.83, 2.83, 19.41], [-4.35, 4.34, 7.41], [-2.9, 5.79, 9.05], [-4.34, 4.35, 10.77], [0.0, 0.0, 12.48], [1.45, 1.45, 14.19], [-2.9, 5.79, 15.9], [1.44, 1.45, 17.59], [2.88, 2.9, 19.18], [-1.45, 1.45, 7.41], [-0.0, 2.9, 9.05], [-1.45, 1.45, 10.77], [0.0, 2.9, 12.48], [-1.45, 1.45, 14.19], [0.01, 2.89, 15.89], [-1.46, 1.46, 17.6], [-0.06, 2.96, 19.44], [-0.36, 3.27, 35.79], [-2.95, 2.96, 35.73], [1.28, 1.62, 34.76], [-1.46, 1.47, 34.7], [-1.71, 4.61, 34.33], [-0.28, 0.29, 33.02], [0.01, 2.9, 33.03], [-4.05, 4.06, 31.84], [-1.58, 4.49, 31.79], [-2.0, 2.01, 31.78], [-0.28, 0.28, 30.53], [-0.02, 2.94, 30.46], [-1.55, 4.43, 29.25], [1.34, 1.56, 29.03], [-1.56, 1.58, 28.82], [-3.09, 3.08, 27.6], [-2.82, 5.74, 27.53], [-1.12, 4.02, 26.3], [-1.53, 1.53, 26.27], [0.96, 1.94, 26.23], [-3.12, 3.13, 24.99], [-2.86, 5.76, 24.96], [-1.46, 1.46, 23.75], [-1.49, 4.39, 23.54], [1.39, 1.51, 23.3], [-0.11, 3.02, 22.11], [-2.78, 2.78, 22.1], [-1.19, 1.19, 20.84], [-4.34, 4.34, 20.74], [-1.68, 4.59, 20.78]], "relaxed_positions_A": [[-1.45, 4.34, 7.41], [-2.9, 2.9, 9.05], [-1.45, 4.35, 10.77], [-2.9, 2.9, 12.48], [-1.45, 4.35, 14.19], [-2.9, 2.9, 15.9], [-1.44, 4.33, 17.61], [-2.84, 2.84, 19.4], [-4.35, 4.34, 7.41], [-2.9, 5.79, 9.05], [-4.34, 4.35, 10.77], [0.0, 0.0, 12.48], [1.45, 1.45, 14.19], [-2.9, 5.79, 15.91], [1.45, 1.45, 17.6], [2.89, 2.91, 19.2], [-1.45, 1.45, 7.41], [-0.0, 2.9, 9.05], [-1.45, 1.45, 10.77], [0.0, 2.9, 12.48], [-1.45, 1.45, 14.19], [0.0, 2.9, 15.9], [-1.46, 1.46, 17.61], [-0.05, 2.95, 19.43], [-0.36, 3.26, 35.87], [-2.95, 2.95, 35.8], [1.29, 1.61, 34.84], [-1.46, 1.46, 34.77], [-1.71, 4.6, 34.41], [-0.27, 0.28, 33.1], [0.01, 2.89, 33.1], [-4.05, 4.05, 31.91], [-1.58, 4.48, 31.86], [-1.99, 2.0, 31.85], [-0.28, 0.28, 30.61], [-0.01, 2.93, 30.53], [-1.55, 4.42, 29.32], [1.35, 1.55, 29.1], [-1.55, 1.58, 28.89], [-3.08, 3.07, 27.68], [-2.82, 5.73, 27.6], [-1.11, 4.01, 26.38], [-1.52, 1.52, 26.34], [0.97, 1.93, 26.31], [-3.11, 3.12, 25.06], [-2.86, 5.76, 25.02], [-1.46, 1.46, 23.8], [-1.49, 4.39, 23.59], [1.4, 1.51, 23.36], [-0.11, 3.0, 22.16], [-2.78, 2.78, 22.13], [-1.22, 1.22, 20.84], [-4.34, 4.34, 20.78], [-1.67, 4.56, 20.79]], "largest_force_eV_per_A": 0.011}, "notes_on_the_results": {"warnings": ["The calculated cell of CuAu differs in shape from its measured one by over 5%, so the fit and the strains may not be the real crystal's."]}, "run_times": ["structure search with the learned potential PET-MAD and D3 (54 atoms): 115 s on 16 vCPUs (AMD EPYC).", "r²SCAN+rVV10 relaxation of a slab in our DFT code, 7 runs (24 to 54 atoms): 35 to 188 s each on 16 vCPUs (AMD EPYC, Intel Xeon).", "r²SCAN+rVV10 single point of a slab in our DFT code, 7 runs (24 to 54 atoms): 40 to 292 s each on 16 vCPUs (AMD EPYC, Intel Xeon)."]}